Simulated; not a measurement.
{"formula": "FeIrGa", "space_group": "P-62m", "property": "relaxed structure and formation energy", "method": {"name": "r²SCAN", "program": "dft", "known_error": "On magnetic metals in our tests, it missed measured formation enthalpies by 0.08 eV per atom and volumes by 2% on average. Its competing phases and elements may have used any of our builds. Put on one zero, their energies agreed within 0.13 meV per atom in nine of ten, but about one magnetic run in fifty ended in another state."}, "notes": ["A learned potential took the relaxation's first steps, and DFT finished it. No distortion of lower symmetry was looked for, except any that an order of spins or orbitals brings, so the crystal may be unstable against one.", "The values with spin–orbit coupling rest on a further run, with no atom moved and the spins started along c. All the others leave it out.", "The hull is built from a list of measured and predicted phases of these elements, in the same method. Most of those were relaxed by a learned potential and then loosely by DFT, which in a few left the potential's cell as it was.", "In our tests the cohesive energies of 22 transition metals missed by 0.4 eV per atom on average, and a compound carries its elements' errors in proportion.", "The states at the Fermi level are averaged over about 0.1 eV.", "A label such as Ir1 counts that element's sites, in the structure's order.", "The formation energy is relative to ferromagnetic bcc Fe, fcc Ir and α-Ga.", "Our list of phases has no other structure of this formula, so none was compared.", "r²SCAN puts the magnetic metals Cr, Fe and Co too low in energy beside many of their compounds, so one that has been made can seem unstable, most of all where that element is among its competing phases. In our tests, the formation energies of CoSb, Co₂P, Zr₂Co, HfCo₂, FeGe, FeSi and Cr₃Si lay about 0.1 to 0.2 eV per atom above measured ones, but those of Pt's alloys with Cr or Fe (CrPt₃, FePt, FePt₃ and Fe₃Pt) lay about as far below.", "r²SCAN can give a metal moments that are too large, or that the real one lacks, and can choose the wrong order."], "structure": {"cell": {"a": 7.158, "c": 2.84}, "sites": [["Fe", "3f", 0.3751, 0, 0], ["Ir", "1a", 0, 0, 0], ["Ir", "2d", "1/3", "2/3", 0.5], ["Ga", "3g", 0.7049, 0, 0.5]], "relaxed_in": "r²SCAN", "before_relaxation": {"source": "a calculated one from the Alexandria database", "space_group": "P-62m", "cell": {"a": 7.204, "c": 2.834}, "sites": [["Fe", "3f", 0.3727, 0, 0], ["Ir", "1a", 0, 0, 0], ["Ir", "2d", "1/3", "2/3", 0.5], ["Ga", "3g", 0.7033, 0, 0.5]]}}, "values": {"formation_energy_eV_per_atom": -0.277, "energy_above_hull_meV_per_atom": 83, "cohesive_energy_eV_per_atom": 5.15, "band_gap_eV": 0.0, "states_at_fermi_level_per_eV_per_atom": 0.36, "unenhanced_sommerfeld_coefficient_mJ_per_K2_per_mol_of_atoms": 0.86, "density_g_per_cm3": 12.56, "volume_Å3_per_atom": 14.0, "magnetic_order": "ferromagnetic", "kind_of_order_is_decided_in_this_method": true, "net_moment_μB_per_formula_unit": 3.44, "formation_energy_with_spin_orbit_eV_per_atom": -0.267, "band_gap_with_spin_orbit_eV": 0.0, "states_at_fermi_level_with_spin_orbit_per_eV_per_atom": 0.37, "dimensions_of_bonding": 3, "is_polar": false, "nearest_neighbours_Å": {"Ir–Ga": 2.53, "Fe–Ir": 2.66}, "neighbours": {"Fe": "5 Ir (4 at 2.66 and 1 at 2.69 Å), 6 Ga (2 at 2.75 and 4 at 2.83 Å) and 2 Fe at 2.84 Å", "Ir1": "6 Ga at 2.55 Å, 3 Fe at 2.69 Å and 2 Ir at 2.84 Å", "Ir2": "3 Ga at 2.53 Å, 6 Fe at 2.66 Å and 2 Ir at 2.84 Å", "Ga": "4 Ir (2 at 2.53 and 2 at 2.55 Å), 6 Fe (2 at 2.75 and 4 at 2.83 Å) and 2 Ga at 2.84 Å [anticuboctahedron]"}, "lowest_mixture_of_other_formulas": [{"formula": "Ir3Ga5", "space_group": "P-4n2", "share_of_atoms": 0.444, "formation_energy_eV_per_atom": -0.517, "structure_is_from": "the Materials Project"}, {"formula": "Fe3Ir", "space_group": "P4/mmm", "share_of_atoms": 0.333, "formation_energy_eV_per_atom": -0.164, "structure_is_by_analogy": true}, {"formula": "Fe3Ir3Ga2", "space_group": "Ibam", "share_of_atoms": 0.222, "formation_energy_eV_per_atom": -0.338, "structure_is_from": "our own calculations"}], "energy_above_that_mixture_meV_per_atom": 83}, "run_times": {"relaxation_and_ground_state": ["The learned potential PET-OMat, first guess at the structure, which DFT may not use (9 atoms): 10 s on 4 vCPUs (AMD EPYC).", "r²SCAN single point, 8 runs: from 10 s (9 atoms, 128 k-points, spin-polarised) to 36 s (9 atoms, 833 k-points, spin-polarised) on 4 vCPUs (AMD EPYC), summing to 2.8 min.", "r²SCAN single point, 8 runs (spin-polarised): from 12 s (18 atoms, 216 k-points, light settings) to 60 s (18 atoms, 432 k-points) on 16 vCPUs, summing to 3.8 min.", "r²SCAN relaxation, 4 runs (spin-polarised, 5 steps): from 15 s (9 atoms, 351 k-points) to 45 s (18 atoms, 147 k-points) on 16 vCPUs, summing to 1.8 min.", "r²SCAN single point with band energies (9 atoms, 833 k-points, bands at 164 k-points, spin-polarised): 22 s on 16 vCPUs (AMD EPYC).", "r²SCAN single point with density of states (9 atoms, 160 k-points, 1,280-point k-mesh for the density of states, spin-polarised): 22 s on 4 vCPUs (AMD EPYC).", "r²SCAN+SOC single point with density of states (9 atoms, 160 k-points, 1,280-point k-mesh for the density of states): 30 s on 16 vCPUs (Intel Xeon).", "Together these used 1.9 vCPU-hours."]}}